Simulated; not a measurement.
{"formula": "BaSr4Au2O8", "space_group": "I4/mmm", "property": "point defect", "of": {"defect": "O vacancy"}, "method": {"name": "r²SCAN supercell at one k-point, searched from several starting structures in PBEsol, corrected for its size, and set against HSE06's band edges", "program": "VASP 6.6.1, with our DFT code for the band edges and the permittivity, and pydefect 0.10.1 for the correction", "known_error": "Seven anion vacancies' levels were 0.6 eV from measured ones on average; formation energies were 0.5 eV off for Schottky and Frenkel pairs, nearly all in halides, and a like calculation of neutral oxygen vacancies was 0.8 eV off."}, "notes": ["Charges from +2 to 0 were calculated, in a supercell of 60 atoms whose images lie 10.7 Å apart. There, at one mean-value k-point, away from Γ, VASP relaxed six defect structures with PBEsol, and then, with r²SCAN, the best at each charge that the defect held. A relaxation stops, often at its first step in the second functional, once it is predicted to gain under 4 meV more in the first or 8 meV in the second, and that gain is counted. One that runs out of steps may have up to 50 meV left. The size correction (after Kumagai and Oba) uses a static permittivity of 12.4 to 13.4 by axis.", "O₂ is taken as no richer than at 1000 K and 1 bar, and all else is at 0 K.", "The remaining notes are on the crystal's structure and ground state.", "In our tests on compounds of Rh, Ir, Pd, Pt or Au with oxygen or a halogen, the gap in r²SCAN was typically 30 to 50% narrower than HSE06's, which may itself be too wide."], "caution": "Some of these results are doubtful; see the notes after them.", "values": {"host_band_gap_eV": 3.02, "stable_charges": [2, 1, 0], "further_charges_may_be_stable": true, "transition_levels": [{"charges": "+2/+1", "above_valence_band_eV": 0.35, "below_conduction_band_eV": 2.66}, {"charges": "+1/0", "above_valence_band_eV": 1.37, "below_conduction_band_eV": 1.65}], "formation_energy_with_fermi_level_at_valence_band_top_eV": {"+2": 0.01, "+1": 0.36, "0": 1.73}, "formation_energy_with_fermi_level_in_mid_gap_eV": 1.73, "growth_for_these_energies": {"favours_the_defect": "most", "chemical_potentials_from_elements_at_0_K_eV": {"O": -1.1}, "in_equilibrium_with": ["elemental Au", "solid SrO from the Materials Project", "solid Ba₂AuO₃ (structure by analogy)"]}, "unpaired_electrons": {"+2": 0, "+1": 1, "0": 0}, "capture_of_a_carrier": {"charge_before": 1, "captures": "electron", "zero_phonon_line_eV": 1.65, "relaxation_energy_eV": 0.81, "mean_phonon_energy_meV": 41, "huang_rhys_factor": 19.9, "classical_barrier_to_nonradiative_capture_eV": 0.22, "emission_peak_if_radiative_eV": 0.84, "emission_width_at_300_K_eV": 0.53}}, "structure": {"cell": {"a": 8.434, "c": 6.584}, "sites": [["Ba", "2a", 0, 0, 0], ["Sr", "8h", 0.2784, 0.2784, 0], ["Au", "4d", 0, 0.5, 0.25], ["O", "16n", 0, 0.2603, 0.2432]], "relaxed_in": "r²SCAN", "starting_structure": "a calculated one, made by putting other elements into a structure from the Materials Project or the Crystallography Open Database and relaxing it with the learned potential PET-OMat"}, "ground_state": {"method": "r²SCAN", "program": "our DFT code", "energy_above_hull_meV_per_atom": 0, "magnetic_order": "none"}, "notes_on_the_results": {"notes": ["Aligned by the mean electrostatic potential, HSE06's valence-band top lies 0.87 eV below r²SCAN's, and its conduction-band bottom 0.40 eV above r²SCAN's, whose gap is 1.74 eV with the supercell's settings. These values leave out spin–orbit coupling, which narrows the ground state's gap by 0.04 eV. Unless it is said below, a deep level stays put while those edges move, so its depth changes by that edge's shift.", "At a charge of +2, its nearest Au (at first 2.02 Å away) moves about 0.05 Å outwards. At a charge of +1, with one unpaired electron and 79% of the atoms' spin on one O and one Au, its nearest Au (at first 2.02 Å away) moves about 0.1 Å inwards. At a charge of 0, its nearest Au (at first 2.02 Å away) moves about 0.25 Å inwards.", "At a charge of +1 the defect can capture an electron from the conduction-band bottom, which frees 1.65 eV. The atoms then move, by 3.3 amu^½ Å in mass-weighted distance, and give 0.81 eV to phonons, so the emission peaks at 0.84 eV. Of that relaxation, 0.30 eV is the correction for the cell's size, mostly for the ions' polarisation beyond it. The motion and its forces are only those within the cell. By the forces that set off that motion, the phonons' mean energy is 41 meV, and so the Huang–Rhys factor is 20. That makes the band 0.43 eV wide at half its height in the cold, and 0.53 eV at 300 K. The two states' parabolas cross 0.22 eV up, which is the classical barrier to capture without light. Any error in HSE06's gap passes into these energies. Stiff modes rule the phonons' mean energy, so the Huang–Rhys factor is a lower bound. The electron is taken from its band's edge, though by this method it first traps itself in this crystal, by perhaps 0.25 eV, which would lower the zero-phonon line by as much. In our tests in GaN, this method's emission peaks were 0.15 to 0.9 eV too low.", "No run was made at a negative charge, since the search stops where PBEsol shows no level of the defect's own for more electrons, so such a state isn't ruled out.", "The level (+2/+1) lies inside r²SCAN's own valence band, and would leave the gap if it moved with that edge to HSE06's. By this method, the last hole at a charge of +2 is bound hardly more deeply, if at all, than one that traps itself in the perfect crystal, which gains perhaps 0.27 eV with its self-interaction avoided. So it may belong or pass to the host, and that charge may not be stable. HSE06 often makes so wide a gap too narrow, by a few tenths of an eV or, in the widest, by over 2 eV, so levels may lie further from one edge or both than is given, and one just inside the true gap may be missed. The edges' error also passes into the formation energies of charged states, and of those with a shallow or localised carrier."]}, "run_times": {"this_property": ["Our DFT code, r²SCAN single point (15 atoms, 45 k-points): 9 s on 4 vCPUs (Intel Xeon).", "Our DFT code, HSE06 single point with band energies (15 atoms, 45 k-points, bands at 1 k-point): 44 s on 16 vCPUs (AMD EPYC).", "Our DFT code, r²SCAN single point with band energies (15 atoms, 5×5×5 k-mesh, bands at 4 k-points): 12 s on 4 vCPUs (Intel Xeon).", "Our DFT code, r²SCAN DFPT Γ-point phonons, permittivity and Born charges with their ground state (15 atoms, 4×4×4 k-mesh, further k-points of its own for the field's response): 43 s on 16 vCPUs (AMD EPYC).", "pydefect, finite-size charge corrections, 8 runs: 2 s each on 4 vCPUs (AMD EPYC), summing to 16 s.", "Its runs, timed or not, include those on the perfect crystal, and any on an element, but not those behind its hull of competing phases."]}}